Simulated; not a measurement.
{"material": "amorphous LaAlO₃", "defect": "Nb in place of Al", "method": "These results are calculated by density functional theory, in the hybrid HSE06 unless a key names another functional. The film is modelled by 6 periodic cells, with no surface, which were chosen from 8 for a low energy and a wide gap. First the learned potential PET-MAD-S 1.6 quenched them from the melt at about 60 K/ps, with springs to keep hot anions from pairing. r²SCAN then aged each by keeping whichever of over 100 local disturbances lowered it, and r²SCAN+rVV10 relaxed it to zero stress. Plain r²SCAN then relaxed its atoms once more. Each site is a random Al atom of a cell. The film only relaxes about the defect, and isn't melted or annealed with it, so an impurity that was there during growth may be bonded otherwise. Our plane-wave PAW DFT code relaxed each charge at fixed volume and spin, first in r²SCAN (500 eV) from distorted starts and from the neighbouring charges' structures, and then in HSE06 (450 eV) from the best of those, at the k-point (¼, ¼, ¼), with Γ too for the band edges. Spin–orbit coupling and zero-point motion are left out. Charged cells have Kumagai and Oba's correction, and vertical levels that of Gake et al., both in our own code, with the film's dielectric constants from perturbation theory in r²SCAN, at Γ in one to three of its cells.", "known_error": "In our tests, mostly on vacancies, H and main-group guests in oxides and nitrides, a site's thermodynamic level in HSE06 moved by 0.05 eV in VASP at the same structures (root mean square), by 0.2 in a cell four times as large, and by 0.2 with 60% more starts, which moved a mean of six sites by 0.1. Most hardly moved, and a few by 1 eV or more. Those starts moved HSE06's vertical levels by 0.4 eV, and formation energies in both HSE06 and r²SCAN by 0.2, apart from two sites in Si₃N₄. Where we compared them, HSE06's gaps of such cells lay from about 1.5 eV under measured ones (SiO₂ and AlN) to about 1 over (Nb₂O₅), so whether a level near an edge is in a real film's gap isn't settled.", "check_against_measurements": "In HSE06, eleven vertical levels in amorphous oxides were 0.9 eV from measured absorption, photoemission and detrapping energies (root mean square), which misses our bar of 0.6, though an absorption also has the attraction that these leave out. The error in a change was 1.2 eV, against 2.1 for predicting none. HSE06's thermodynamic levels in two silicate glasses failed against redox potentials in melts: under 80% of pairs were in order, and changes were worse than predicting none. A melt compensates each charge and these cells don't, and the errors follow the defect's charge, by about 1 eV for each unit.", "definitions": "A level is the Fermi level at which two relaxed charges are equal in energy, whatever barrier lies between them. A vertical level keeps the atoms of its first charge, and has no attraction between electron and hole. Each method's edges are its own highest filled and lowest empty levels of the same cell with nothing added. They can be tail states, and they and the film's own traps can lie on the miscoordinated atoms that a fast quench leaves. U is the level at which a charge gains an electron less that at which it loses one. It is given only at sites where every carrier is on or beside the defect, and the spin on the Nb changes in both steps with no bond between anions made or broken, so its mean needn't be the difference of the mean levels. A carrier counts as spread if under about half of it lies in a sphere of 15 atoms' volume. So small a cell can't hold a shallow, hydrogen-like state. A state with no unpaired electron is spin-restricted. Each method has its own state of each charge, which is the lowest that it found, except that one with a spread carrier has to be 0.7 eV lower to count, and one with a carrier trapped elsewhere 0.5 eV. Charges that weren't tried can be lower, as the film itself can trap further carriers. A bond is any contact within 0.45 Å of the covalent radii's sum that no third atom bridges at over 80°. Formation energies have the Fermi level at the method's own valence edge, and exchange atoms with bcc Nb and fcc Al. They leave out what the glass itself gained, where undoing the defect shows a gain. If the Nb held all the change, its formal valence would be the charge plus 3.", "charges_tried": ["+2", "+1", "0", "−1"], "sites": 6, "levels": [{"charges": "+2/+1", "above_valence_edge_in_hse06_ev": {"mean": 3.49, "standard_deviation": 0.38, "sites": 6}, "below_conduction_edge_in_hse06_ev": {"mean": 1.78, "standard_deviation": 0.43, "sites": 6}, "above_valence_edge_by_site_in_hse06_ev": [3.57, 2.82, 3.49, 3.41, 3.99, 3.64], "above_valence_edge_in_r2scan_ev": {"mean": 2.76, "standard_deviation": 0.38, "sites": 6}}, {"charges": "+1/0", "above_valence_edge_in_hse06_ev": {"mean": 4.13, "standard_deviation": 0.29, "sites": 6}, "below_conduction_edge_in_hse06_ev": {"mean": 1.14, "standard_deviation": 0.33, "sites": 6}, "above_valence_edge_by_site_in_hse06_ev": [4.42, 3.66, 4.2, 4.04, 4.43, 4.02], "above_valence_edge_in_r2scan_ev": {"mean": 3.33, "standard_deviation": 0.23, "sites": 6}}, {"charges": "0/−1", "above_valence_edge_in_hse06_ev": {"mean": 4.65, "standard_deviation": 0.29, "sites": 6}, "below_conduction_edge_in_hse06_ev": {"mean": 0.62, "standard_deviation": 0.31, "sites": 6}, "above_valence_edge_by_site_in_hse06_ev": [4.5, 4.27, 4.9, 4.64, 5.07, 4.52], "above_valence_edge_where_all_carriers_are_on_or_beside_the_defect_in_hse06_ev": {"mean": 4.68, "standard_deviation": 0.32, "sites": 5}, "above_valence_edge_in_r2scan_ev": {"mean": 3.89, "standard_deviation": 0.28, "sites": 6}, "notes_on_hse06": ["At 1 of the 6 sites a carrier lies mainly on the film's atoms beyond the defect's first neighbours at charge −1, in a trap that the film has anyway or that the defect made."]}], "vertical_levels": [{"from_charge": "+2", "to_charge": "+1", "above_valence_edge_in_hse06_ev": {"mean": 4.85, "standard_deviation": 0.3, "sites": 6}, "below_conduction_edge_in_hse06_ev": {"mean": 0.41, "standard_deviation": 0.35, "sites": 6}, "above_valence_edge_by_site_in_hse06_ev": [4.88, 4.34, 4.82, 4.81, 5.25, 5.02], "notes_on_hse06": ["At 1 of the 6 sites it lies within the conduction band."]}, {"from_charge": "+1", "to_charge": "+2", "above_valence_edge_in_hse06_ev": {"mean": 2.0, "standard_deviation": 0.42, "sites": 6}, "below_conduction_edge_in_hse06_ev": {"mean": 3.27, "standard_deviation": 0.47, "sites": 6}, "above_valence_edge_by_site_in_hse06_ev": [2.24, 1.39, 1.83, 1.88, 2.63, 2.02]}, {"from_charge": "+1", "to_charge": "0", "above_valence_edge_in_hse06_ev": {"mean": 5.12, "standard_deviation": 0.12, "sites": 2}, "below_conduction_edge_in_hse06_ev": {"mean": 0.22, "standard_deviation": 0.07, "sites": 2}, "above_valence_edge_by_site_in_hse06_ev": [null, 5.03, null, 5.2, null, null], "notes_on_hse06": ["At 4 of the 6 sites there is no value, as a carrier lay away from the defect, the orbital nearest the gap wasn't the defect's, the changed state wasn't found on it, or a calculation failed. The mean leaves such sites out."]}, {"from_charge": "0", "to_charge": "+1", "above_valence_edge_in_hse06_ev": {"mean": 2.8, "standard_deviation": 0.32, "sites": 6}, "below_conduction_edge_in_hse06_ev": {"mean": 2.46, "standard_deviation": 0.36, "sites": 6}, "above_valence_edge_by_site_in_hse06_ev": [3.13, 2.3, 2.76, 2.78, 3.17, 2.69]}, {"from_charge": "0", "to_charge": "−1", "above_valence_edge_in_hse06_ev": {"mean": 5.48, "standard_deviation": 0.01, "sites": 2}, "below_conduction_edge_in_hse06_ev": {"mean": -0.23, "standard_deviation": 0.06, "sites": 2}, "above_valence_edge_by_site_in_hse06_ev": [null, 5.48, null, null, null, 5.47], "notes_on_hse06": ["At 4 of the 6 sites there is no value, as a carrier lay away from the defect, the orbital nearest the gap wasn't the defect's, the changed state wasn't found on it, or a calculation failed. The mean leaves such sites out.", "At 2 of the 6 sites it lies within the conduction band."]}, {"from_charge": "−1", "to_charge": "0", "above_valence_edge_in_hse06_ev": {"mean": 3.49, "standard_deviation": 0.49, "sites": 5}, "below_conduction_edge_in_hse06_ev": {"mean": 1.79, "standard_deviation": 0.55, "sites": 5}, "above_valence_edge_by_site_in_hse06_ev": [null, 2.96, 3.48, 3.19, 4.26, 3.55], "notes_on_hse06": ["At 1 of the 6 sites there is no value, as a carrier lay away from the defect, the orbital nearest the gap wasn't the defect's, the changed state wasn't found on it, or a calculation failed. The mean leaves such sites out."]}], "u_by_charge_in_hse06_ev": {"+1": {"mean": 0.64, "standard_deviation": 0.2, "sites": 6}, "0": {"mean": 0.61, "standard_deviation": 0.08, "sites": 5}}, "states_in_hse06": [{"charge": "+2", "sites_where_it_is_the_lowest_of_the_charges_tried_somewhere_in_the_gap": 6, "sites_by_unpaired_electrons": {"0": 6}, "bonds_of_the_added_Nb": {"O": {"mean_number": 5.2, "mean_length_angstrom": 1.96}}, "formation_energy_in_r2scan_ev": {"mean": -2.32, "standard_deviation": 1.02, "sites": 6}}, {"charge": "+1", "sites_by_where_its_carriers_lie": {"on or beside the defect": 6}, "sites_where_it_is_the_lowest_of_the_charges_tried_somewhere_in_the_gap": 6, "sites_by_unpaired_electrons": {"1": 6}, "sites_by_element_with_most_spin": {"Nb": 6}, "spin_on_the_added_Nb_where_the_state_has_unpaired_electrons": {"mean": 0.74, "standard_deviation": 0.04, "sites": 6}, "bonds_of_the_added_Nb": {"O": {"mean_number": 4.8, "mean_length_angstrom": 2.02}}, "formation_energy_in_r2scan_ev": {"mean": 0.43, "standard_deviation": 0.67, "sites": 6}}, {"charge": "0", "sites_by_where_its_carriers_lie": {"on or beside the defect": 6}, "sites_where_it_is_the_lowest_of_the_charges_tried_somewhere_in_the_gap": 6, "sites_by_unpaired_electrons": {"2": 5, "0": 1}, "sites_by_element_with_most_spin": {"Nb": 5}, "spin_on_the_added_Nb_where_the_state_has_unpaired_electrons": {"mean": 1.34, "standard_deviation": 0.13, "sites": 5}, "bonds_of_the_added_Nb": {"O": {"mean_number": 5.0, "mean_length_angstrom": 2.1}}, "formation_energy_in_r2scan_ev": {"mean": 3.76, "standard_deviation": 0.49, "sites": 6}}, {"charge": "−1", "sites_by_where_its_carriers_lie": {"on or beside the defect": 5, "some trapped elsewhere in the film": 1}, "sites_where_it_is_the_lowest_of_the_charges_tried_somewhere_in_the_gap": 6, "sites_by_unpaired_electrons": {"3": 3, "1": 3}, "sites_by_element_with_most_spin": {"Nb": 6}, "the_guests_spin_and_bonds_are_of": "the 5 of these sites with no carrier elsewhere", "spin_on_the_added_Nb_where_the_state_has_unpaired_electrons": {"mean": 1.35, "standard_deviation": 0.65, "sites": 5}, "bonds_of_the_added_Nb": {"O": {"mean_number": 4.8, "mean_length_angstrom": 2.14}}, "formation_energy_in_r2scan_ev": {"mean": 7.66, "standard_deviation": 0.34, "sites": 6}}], "film": {"cells": 6, "atoms_in_a_cell": {"Al": 21, "La": 21, "O": 63}, "atoms_of_all_its_cells_by_number_of_bonds_in_r2scan": {"Al": {"4": 109, "5": 17}, "La": {"5": 3, "6": 33, "7": 62, "8": 23, "9": 5}, "O": {"3": 127, "4": 239, "5": 12}}, "density_in_r2scan_rvv10_g_per_cm3": 4.96, "static_dielectric_constant_in_r2scan": 16.1, "electronic_dielectric_constant_in_r2scan": 3.51, "gap_in_hse06_ev": 5.27, "gap_in_r2scan_ev": 4.18, "cells_found_to_trap_one_hole_stably_with_nothing_added_in_hse06": "6 of 6", "level_of_that_hole_above_valence_edge_in_hse06_ev": {"mean": 0.91, "standard_deviation": 0.12, "sites": 6}, "cells_found_to_trap_one_electron_stably_with_nothing_added_in_hse06": "6 of 6", "level_of_that_electron_above_valence_edge_in_hse06_ev": {"mean": 4.81, "standard_deviation": 0.15, "sites": 6}}, "run_times": ["a batch of r²SCAN relaxations in our DFT code, 112 runs (105 atoms): 17 to 1,532 s each on 16 vCPUs (AMD EPYC).", "a batch of r²SCAN single points in our DFT code, 6 runs (105 atoms): 11 to 14 s each on 16 vCPUs (AMD EPYC).", "a batch of HSE06 relaxations in our DFT code, 40 runs (105 atoms): 88 to 2,393 s each on 16 vCPUs (AMD EPYC).", "a batch of HSE06 single points in our DFT code, 12 runs (105 atoms): 31 to 1,930 s each on 16 vCPUs (AMD EPYC)."]}